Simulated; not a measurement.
{"formula": "Sr2DyMoO6", "space_group": "P2_1/c", "property": "relaxed structure and formation energy", "method": {"name": "r²SCAN+U (U = 2.7 eV on Mo)", "program": "our DFT code", "known_error": "On oxides and halides with a U in our tests, it missed measured formation enthalpies by 0.03 eV per atom and volumes by 1% on average. Its competing phases and elements may have used any of our builds. Put on one zero, their energies agreed within 0.13 meV per atom in nine of ten, but about one magnetic run in fifty ended in another state."}, "notes": ["A learned potential took the relaxation's first steps, and DFT finished it. No distortion of lower symmetry was looked for, except any that an order of spins or orbitals brings, so the crystal may be unstable against one.", "The hull is built from a list of measured and predicted phases of these elements, in the same method. Most of those were relaxed by a learned potential and then loosely by DFT, which in a few left the potential's cell as it was.", "The energies of the metals with a U, and of O₂, F₂ and Cl₂, each have a shift that is fitted to measured formation enthalpies.", "A label such as O1 counts that element's sites, in the structure's order.", "Our list of phases has no other structure of this formula, so none was compared.", "Dy is calculated as trivalent, with its 4f electrons held in the core, so their moment and levels are left out. Its PAW file is pslibrary's, regenerated with an added f projector that was set by agreement with VASP.", "Holding 4f in the core leaves false steps in formation energy from one lanthanide to the next. In our tests against measurement, and relative to La₂O₃, the sesquioxides in plain r²SCAN are bound too weakly by 0.4 eV for each Pr, 0.25 for Nd and 0.1 for Sm, and too strongly by up to 0.1 for Tb to Er and 0.2 for Tm. Gd's and Lu's, with 4f in the valence, are 0.15 and 0.2 too weak on that scale. The steps are smaller in alloys. The energy above the hull mostly cancels these steps. A frozen 4f shell overstates the lanthanides' contraction. In our r²SCAN tests against measured cells, insulators' volumes were typically 2% too large with Pr or Nd and 1 to 2% too small with Dy to Tm, against 0.5% too large with Y, La or Lu.", "The gap in r²SCAN+U may be too narrow, but a U on Mo or W can also open a gap in a crystal that is really a metal.", "r²SCAN+U can choose the wrong magnetic order, or give one to a crystal that really has none.", "A U can give moments to a compound with one d electron that really has none, as it does the metal SrVO₃, and VO₂, whose ions really pair."], "caution": "Some of these results are doubtful; see the notes after them.", "values": {"formation_energy_eV_per_atom": -3.087, "energy_above_hull_meV_per_atom": 0, "band_gap_eV": 0.89, "gap_is_direct": false, "least_direct_gap_eV": 1.02, "density_g_per_cm3": 6.32, "volume_Å3_per_atom": 13.92, "magnetic_order_without_4f_moments": "ferromagnetic", "kind_of_order_is_decided_in_this_method": true, "net_moment_without_4f_moments_μB_per_formula_unit": 1.0, "dimensions_of_bonding": 3, "is_polar": false, "nearest_neighbours_Å": {"Mo–O": 1.93, "Dy–O": 2.21, "Sr–O": 2.51}, "neighbours": {"Sr": "10 O (8 at 2.51 to 2.88 and 2 at 3.29 to 3.31 Å) [2 more O at 3.48 to 3.56 Å]", "Dy": "6 O (2 at 2.21, 2 at 2.22 and 2 at 2.27 Å) [DyO₆ octahedron]", "Mo": "6 O (2 at 1.93 and 4 at 2.01 Å) [MoO₆ octahedron]", "O1": "1 Mo at 2.01 Å, 1 Dy at 2.22 Å and 4 Sr (2 at 2.51 to 2.62 and 2 at 3.29 to 3.31 Å)", "O2": "1 Mo at 1.93 Å, 1 Dy at 2.27 Å and 3 Sr (1 at 2.57, 1 at 2.84 and 1 at 2.88 Å)", "O3": "1 Mo at 2.01 Å, 1 Dy at 2.21 Å and 3 Sr (1 at 2.53, 1 at 2.83 and 1 at 2.84 Å)"}, "shortest_distances_of_other_pairs_Å": {"Sr–Mo": 3.39, "Sr–Dy": 3.41}, "lowest_mixture_of_other_formulas": [{"formula": "Sr3MoO6", "space_group": "P1", "share_of_atoms": 0.417, "formation_energy_eV_per_atom": -2.848, "structure_is_by_analogy": true}, {"formula": "Sr4Mo3O10", "space_group": "Pbca", "share_of_atoms": 0.283, "formation_energy_eV_per_atom": -2.695, "structure_is_by_analogy": true}, {"formula": "Dy2O3", "space_group": "Ia-3", "share_of_atoms": 0.25, "formation_energy_eV_per_atom": -4.0, "structure_is_from": "the Materials Project"}, {"formula": "SrMoO4", "space_group": "I4_1/a", "share_of_atoms": 0.05, "formation_energy_eV_per_atom": -2.678, "structure_is_from": "the Materials Project"}], "energy_above_that_mixture_meV_per_atom": -3}, "structure": {"cell": {"a": 5.77, "b": 5.832, "c": 10.037, "beta": 124.49}, "sites": [["Sr", "4e", 0.2569, 0.0379, 0.7521], ["Dy", "2a", 0, 0, 0], ["Mo", "2d", 0.5, 0, 0.5], ["O", "4e", 0.189, 0.0207, 0.2638], ["O", "4e", 0.2641, 0.6876, 0.0349], ["O", "4e", 0.3485, 0.2192, 0.0415]], "relaxed_in": "r²SCAN+U (U = 2.7 eV on Mo)", "before_relaxation": {"source": "a calculated one from the Materials Project", "space_group": "P2_1/c", "cell": {"a": 5.84, "b": 5.885, "c": 10.152, "beta": 124.58}, "sites": [["Sr", "4e", 0.2553, 0.0346, 0.752], ["Dy", "2a", 0, 0, 0], ["Mo", "2d", 0.5, 0, 0.5], ["O", "4e", 0.1881, 0.017, 0.2631], ["O", "4e", 0.2634, 0.6896, 0.0354], ["O", "4e", 0.3462, 0.2184, 0.0404]]}}, "notes_on_the_results": {"notes": ["Through its 10 O, Sr shares faces with 2 Sr, 2 Dy and 2 Mo, edges with 4 Sr, 2 Dy and 2 Mo, and corners with 8 Sr. Through its 6 O, Dy shares faces with 4 Sr, edges with 4 Sr, and corners with 6 Mo. Through its 6 O, Mo shares faces with 4 Sr, edges with 4 Sr, and corners with 6 Dy.", "The formation energy is relative to fcc Sr (ferromagnetic in r²SCAN, unlike the real metal; the moments lower that metal by about 8 meV per Sr atom), hcp Dy (taken without spin, though weak 5d moments would lower that metal by about 20 meV per atom in r²SCAN with 4f frozen), Mo's fitted energy and O₂'s fitted energy.", "The relaxed crystal is itself among the listed phases, one from the Materials Project, and the Materials Project or the COD lists a sample in its space group.", "Occupations of the d shells' natural orbitals, out of 1 for each spin, with U = 2.7 eV on Mo: Mo, majority 0.97, 0.41, 0.38, 0.34, 0.32 and minority 0.38 × 2, 0.28 × 2, 0.23.", "The electrons with a U may settle in several states, and this is the lowest that a search found in this cell.", "The band gap is indirect, from the zone-boundary point k = (0.5, 0, 0) to Γ. Both edges of the gap belong to the majority spin. The least direct gap within one spin lies at a point near k = (0, 0, 0.4). Here k is in the reciprocal axes of the conventional cell."]}, "run_times": {"relaxation_and_ground_state": ["The learned potential PET-OMat, first guess at the structure, which DFT may not use (20 atoms): 9 s on 4 vCPUs (AMD EPYC).", "Our DFT code, r²SCAN+U single point, 5 runs (20 atoms): from 11 s (24 k-points, spin-polarised, light settings) to 31 s (36 k-points, spin-polarised) on 4 vCPUs (AMD EPYC), summing to 1.7 min.", "Our DFT code, r²SCAN+U single point, 16 runs (spin-polarised): from 10 s (20 atoms, 64 k-points, light settings) to 3.3 min (80 atoms, 48 k-points) on 16 vCPUs (AMD EPYC), summing to 13 min.", "Our DFT code, r²SCAN+U search for the lowest filling of the orbitals, 2 runs (20 atoms, 8 k-points, spin-polarised, light settings): 13 s to 2.2 min each on 4 vCPUs (AMD EPYC).", "Our DFT code, r²SCAN+U relaxation (20 atoms, 72 k-points, spin-polarised, 7 steps): 53 s on 16 vCPUs (AMD EPYC).", "Our DFT code, r²SCAN+U single point with band energies, 2 runs (20 atoms, 192 k-points, spin-polarised): 27 s (bands at 36 k-points) and 49 s (bands at 161 k-points) on 16 vCPUs (AMD EPYC).", "Together these used 4.3 vCPU-hours."]}}